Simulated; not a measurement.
{"formula": "Cr5Te4Se4", "space_group": "C2/m", "property": "magnetic moments under pressure", "method": {"name": "r²SCAN, from cells of slightly less and more volume with the shape and atoms relaxed, at 0 K", "program": "dft", "known_error": "In our tests of r²SCAN on three strongly magnetic metals, the net moment's fall with pressure was within 12% of the measured one in two of them, but three times too small in YFe₂, and in 29 crystals whose d ln m/d ln V was 1 or more, another meta-GGA found no magnetic order in half, and typically differed by a factor of two in the rest."}, "notes": ["r²SCAN can give V, Cr or Mn moments that are too large, or that the real metal lacks, and may then make it far too soft. In one test, on ten metals in which a third or more of the atoms were of those elements and had at least 1 μB, three bulk moduli were 24 to 43% below the measured ones, and the rest within 18%.", "The values leave out spin–orbit coupling.", "The remaining notes are on the crystal's structure and ground state.", "Without a U, r²SCAN can turn an insulating sulfide or selenide with moments into a metal, as r²SCAN did GaV₄S₈ in our tests, though most such metals had no gap in HSE06 either.", "r²SCAN can give a metal moments that are too large, or that the real one lacks, and can choose the wrong order.", "r²SCAN's large moments on Cr made several metals' volumes over 5% too large in our tests."], "structure": {"cell": {"a": 12.339, "b": 7.608, "c": 8.438, "beta": 129.86}, "sites": [["Cr", "2a", 0, 0, 0], ["Cr", "4h", 0, 0.2642, 0.5], ["Cr", "4i", 0.265, 0, 0.0112], ["Te", "8j", 0.2112, 0.2498, 0.1932], ["Se", "4i", -0.0008, 0, 0.3012], ["Se", "4i", 0.4823, 0, 0.6859]], "relaxed_in": "r²SCAN", "starting_structure": "a calculated one from the Open Quantum Materials Database"}, "values": {"log_moment_slope_with_log_volume": 0.52, "hydrostatic_bulk_modulus_GPa": 48.9}, "ground_state": {"method": "r²SCAN", "program": "dft", "energy_above_hull_meV_per_atom": 25, "magnetic_order": "ferromagnetic"}, "notes_on_the_results": {"notes": ["With 2% less and more volume (steps of 0.02 in ln V), and the shape and atoms relaxed, in the same magnetic order, the pressure changes by +1.03 and −0.92 GPa, which is a bulk modulus of 48.9 GPa. Each 1% of volume changes a by 0.47%, b by 0.23% and c by 0.37%, and the angles too.", "The integral of the spin density's size, which is 1.47 μB per atom, changes by −1.03% when squeezed and by +1.04% when stretched, so d ln m/d ln V is 0.52. The net moment changes by +0.001 and −0.002 μB per formula unit."]}, "run_times": {"this_property": ["r²SCAN relaxation in a fixed cell, 7 runs (13 atoms, 294 k-points, spin-polarised): from 70 s to 2.7 min (both of those: 4 steps) on 16 vCPUs, summing to 13 min."]}}